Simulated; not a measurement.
{"formula": "Rb2Mo3O9(SeO3)", "space_group": "P6_3", "property": "surface energy and band edges", "of": {"face": "(1 0 -1 0)", "termination": "O (out of MoO4), with half a plane of Se at 0.82 Å, O at 1.37 Å, MoO3 (out of MoO4) at 1.61 Å and MoO2 at 2.11 Å beneath it as cut"}, "method": {"name": "r²SCAN on a slab, with HSE06 for the band edges that are marked so", "program": "dft", "known_error": "In our tests on ten faces, ionisation energies were on average 0.4 eV off in HSE06 and 0.8 in r²SCAN, and up to 1.1 and 1.7 too low (MgO), and seven faces' affinities 0.3 and 0.4 eV off on average, and up to 0.9 and 1.2; the surface energy is untested."}, "notes": ["The cut isn't flat, but goes round some atoms.", "The cut breaks 6.8 Rb–O (3.02 to 3.61 Å), 4.5 Mo–O (2.11 Å) and 2.3 Se–O (1.71 Å) bonds per nm², for the two new faces together.", "The slab is bare and stoichiometric. A learned potential (PET-OMat) chose its cut and starting positions, from which r²SCAN relaxed it, with its middle held. A reconstruction may have been missed.", "The remaining notes are on the crystal's structure and ground state.", "The gap in r²SCAN is typically 20 to 30% too narrow, by our tests."], "caution": "Some of these results are doubtful; see the notes after them.", "values": {"surface_energy_J_per_m2": 0.31, "ionisation_energy_eV": 7.36, "electron_affinity_eV": 4.46, "ionisation_energy_hse06_eV": 7.99, "electron_affinity_hse06_eV": 4.18, "gap_at_face_eV": 2.89, "tensile_surface_stress_averaged_over_directions_N_per_m": 0.6, "outer_atoms_move_out_from_slab_middle_A": {"O": -0.09}}, "structure": {"cell": {"a": 7.301, "c": 12.08}, "sites": [["Rb", "2b", "1/3", "2/3", 0], ["Rb", "2b", "1/3", "2/3", 0.3837], ["Mo", "6c", 0.1341, 0.3396, 0.6662], ["Se", "2a", 0, 0, 0.4359], ["O", "6c", 0.0868, 0.5472, 0.6193], ["O", "6c", 0.1178, 0.8723, 0.4958], ["O", "6c", 0.1223, 0.252, 0.1789], ["O", "6c", 0.2015, 0.405, 0.802]], "relaxed_in": "r²SCAN", "starting_structure": "a calculated one from the Materials Project", "slab": {"atoms": 108, "thickness_A": 19.0, "surface_cell": {"a": 7.3, "b": 12.08, "gamma": 90.0}}}, "ground_state": {"method": "r²SCAN", "program": "dft", "energy_above_hull_meV_per_atom": 0, "magnetic_order": "none"}, "notes_on_the_results": {"notes": ["Relaxing forms new Se–O bonds of 1.77 Å in place of severed ones.", "It moves O atoms by up to 1.6 Å, so the values are of a face that has rearranged, and may no longer end as it was cut.", "Another cut of this face gives 0.36 J/m²."]}, "run_times": {"this_property": ["The learned potential PET-OMat, first guess at the structure, which DFT may not use (36 atoms): 16 s on 4 vCPUs (Intel Xeon).", "The learned potential PET-OMat, screening and relaxations of candidate slabs, 4 runs: from 3.3 min (at most 128 atoms, 1 face) to 13 min (at most 200 atoms, 7 faces) on 16 vCPUs, summing to 27 min.", "r²SCAN single point, 10 runs (cell with vacuum): from 14 s (72 atoms, 2 k-points) to 3.2 min (180 atoms, 6 k-points) on 16 vCPUs (AMD EPYC), summing to 8.2 min.", "r²SCAN single point, 5 runs (36 atoms): from 21 s (4 k-points, cell with vacuum) to 76 s (36 k-points) on 4 vCPUs (AMD EPYC), summing to 3.4 min.", "r²SCAN relaxation in a fixed cell, 7 runs (cell with vacuum): from 16 s (36 atoms, 9 k-points, 5 steps) to 1.8 min (108 atoms, 6 k-points, 8 steps) on 16 vCPUs (AMD EPYC), summing to 7.7 min.", "r²SCAN single point with band energies, 3 runs (cell with vacuum): from 32 s (72 atoms, 9 k-points, bands at 8 k-points) to 2.1 min (108 atoms, 6 k-points, bands at 14 k-points) on 16 vCPUs (AMD EPYC), summing to 4.5 min.", "r²SCAN single point with band energies, 2 runs (36 atoms, bands at 1 k-point): 26 s (18 k-points) and 33 s (32 k-points) on 4 vCPUs (AMD EPYC).", "HSE06 single point with band energies (36 atoms, 32 k-points, bands at 2 k-points): 40 s on 32 vCPUs (AMD EPYC).", "HSE06 single point, 3 runs (cell with vacuum): from 27 s (36 atoms, 4 k-points) to 78 s (72 atoms, 2 k-points) on 16 vCPUs (AMD EPYC), summing to 2.9 min.", "Together these used 14 vCPU-hours.", "These runs were for 4 cuts of its faces together."]}}